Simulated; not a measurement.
{"formula": "Pd4CuTe", "space_group": "Cmcm", "property": "optical response and colour of a metal", "method": {"name": "r²SCAN", "program": "dft", "known_error": "In our tests on 21 metals, its reflectance near 633 nm missed the measured one by 4 percentage points in the median, but by 19 to 28 in copper, TiN and AuAl₂, and in an earlier test by 38 in VN."}, "notes": ["The spectrum is that of independent particles, without local fields or spin–orbit coupling. The free electrons' damping isn't calculated, but taken as 0.1 eV. The transitions between bands are smeared by 0.1 eV, and their lifetimes, which would smooth peaks and dips, are left out.", "A reflectance is a flat surface's at normal incidence, and the colour is that of its mirror reflection in daylight. They and ε are means over polarisations. The film is free-standing and has that mean ε, and the sunlight is AM1.5G. The sphere is far smaller than the wavelength, and a value for a range is a mean over photon energy.", "The lowest plasmon is taken as the first energy at which ε₁ rises through zero with an ε₂ under 2, or under 5 if that zero is sharp."], "values": {"unscreened_plasma_energy_of_free_electrons_eV": 3.44, "least_unscreened_plasma_energy_over_polarisations_eV": 3.09, "polarisation_of_plasmon_and_onset": "along c", "lowest_plasmon_eV": null, "interband_onset_eV": null, "reflectance_percent": {"450 nm": 53, "550 nm": 60, "633 nm": 62, "650 nm": 62}, "permittivity_at_633_nm": {"ε1": -7.0, "ε2": 21}, "interband_ε2": {"0.5 eV": 83, "0.75 eV": 63, "1 eV": 47, "1.25 eV": 39, "1.5 eV": 28, "2 eV": 21, "3 eV": 11, "5 eV": 6.3}, "plasmonic_quality_−ε1/ε2_at_633_nm": 0.33, "colour_CIELAB": {"L*": 82, "a*": -1, "b*": 6, "C*": 7}, "sunlight_absorbed_by_an_opaque_piece_percent": 37, "daylight_through_a_10_nm_film_percent": 24, "width_of_hyperbolic_range_eV": 0.0, "absorption_of_a_small_sphere_in_water_um2_per_um3": {"400 to 700 nm": 18, "700 to 1350 nm": 4.4}, "mean_interband_ε2_from_800_to_2500_nm": 50}, "structure": {"cell": {"a": 4.065, "b": 12.255, "c": 7.502}, "sites": [["Pd", "4a", 0, 0, 0], ["Pd", "4c", 0, 0.1619, 0.25], ["Pd", "8f", 0, 0.3407, 0.0082], ["Cu", "4c", 0, 0.5133, 0.25], ["Te", "4c", 0, 0.8314, 0.25]], "relaxed_in": "r²SCAN", "starting_structure": "a calculated one from the Alexandria database"}, "ground_state": {"method": "r²SCAN", "program": "dft", "energy_above_hull_meV_per_atom": 46, "magnetic_order": "none"}, "notes_on_the_results": {"notes": ["The free electrons' plasma energy is 3.44 eV (3.3 along a, 3.1 along b and 3.9 along c). The plasmon is given for light polarised along c, where the crystal conducts best. That polarisation's ε₁ first rises through zero at 5.91 eV, but with an ε₂ of 4.6 that is too damped to count as a plasmon. With such a loss a zero counts only if its width is under a fifth of its energy, and this one's width is 3.88 eV. That polarisation has no plasmon up to 24 eV.", "For light polarised along c, the ε₂ of the transitions between bands is already over 1 at 0.3 eV, the lowest energy that is looked at, so no onset is given.", "At 633 nm, depending on the polarisation, it reflects 61% along a, 60% along b and 64% along c, a contrast of 4 points.", "The absorption of a small sphere of it in water has no strong, clear peak between 0.5 and 5 eV, but rises to 72 μm² per μm³ by 5 eV. The sphere's plasmon needs ε₁ near −3.5 and a small ε₂.", "From 6.76 eV to 8 eV, the highest that is looked at, ε₁ is negative for one polarisation and positive for another, and that is the widest of several such stretches. But to count as hyperbolic it has to be larger in size than ε₂ in both, and no such range is 0.05 eV wide. Within that stretch it comes nearest at 7.99 eV, where ε is 0.27 + 3.9i along a, −0.32 + 3.9i along b and −0.57 + 4.4i along c."]}, "run_times": {"this_property": ["r²SCAN single point with independent-particle optics (12 atoms, 324 k-points, 205 bands, k·p interpolation between the k-points): 5.1 min on 4 vCPUs (Intel Xeon)."]}}